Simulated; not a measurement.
{"formula": "K3AsBr6", "space_group": "P2_1/c", "property": "relaxed structure and formation energy", "method": {"name": "r²SCAN+rVV10", "program": "dft"}, "notes": ["A learned potential took the relaxation's first steps, and DFT finished it. No distortion of lower symmetry was looked for, except any that an order of spins or orbitals brings, so the crystal may be unstable against one.", "The hull is built from a list of measured and predicted phases of these elements, in the same method. Most of those were relaxed by a learned potential and then loosely by DFT, which in a few left the potential's cell as it was.", "A label such as K1 counts that element's sites, in the structure's order.", "The formation energy is relative to bcc K, grey As and solid Br₂.", "The gap of a halide in r²SCAN+rVV10 is typically 25 to 35% too narrow, by our tests."], "caution": "Some of these results are doubtful; see the notes after them.", "structure": {"cell": {"a": 7.399, "b": 8.17, "c": 13.091, "beta": 123.69}, "sites": [["K", "2a", 0, 0, 0], ["K", "4e", 0.2136, 0.095, 0.7524], ["As", "2d", 0.5, 0, 0.5], ["Br", "4e", 0.1452, 0.1635, 0.4437], ["Br", "4e", 0.2837, 0.717, 0.4354], ["Br", "4e", 0.401, 0.0403, 0.2734]], "relaxed_in": "r²SCAN+rVV10", "before_relaxation": {"source": "a calculated one from the Alexandria database", "space_group": "P2_1/c", "cell": {"a": 7.763, "b": 8.272, "c": 13.594, "beta": 124.63}, "sites": [["K", "2a", 0, 0, 0], ["K", "4e", 0.2187, 0.0796, 0.748], ["As", "2d", 0.5, 0, 0.5], ["Br", "4e", 0.1644, 0.1728, 0.4447], ["Br", "4e", 0.2691, 0.7274, 0.4303], ["Br", "4e", 0.4002, 0.0465, 0.2778]]}}, "values": {"formation_energy_eV_per_atom": -1.368, "energy_above_hull_meV_per_atom": 23, "cohesive_energy_eV_per_atom": 2.84, "band_gap_eV": 3.32, "gap_is_direct": false, "least_direct_gap_eV": 3.4, "density_g_per_cm3": 3.39, "volume_Å3_per_atom": 32.92, "magnetic_order": "none", "dimensions_of_bonding": 3, "is_polar": false, "nearest_neighbours_Å": {"As–Br": 2.65, "K–Br": 3.15}, "neighbours": {"K1": "6 Br (2 at 3.15, 2 at 3.18 and 2 at 3.20 Å) [KBr₆ octahedron, angles 86 to 94°]", "K2": "8 Br at 3.23 to 3.83 Å [1 more Br at 4.51 Å]", "As": "6 Br (2 at 2.65, 2 at 2.66 and 2 at 2.67 Å) [AsBr₆ octahedron]", "Br1": "1 As at 2.66 Å and 4 K at 3.18 to 3.83 Å", "Br2": "1 As at 2.67 Å and 4 K at 3.20 to 3.83 Å", "Br3": "1 As at 2.65 Å and 3 K (1 at 3.15, 1 at 3.23 and 1 at 3.25 Å)"}, "shortest_distances_of_other_pairs_Å": {"K–As": 4.28}, "lowest_mixture_of_other_formulas": [{"formula": "K3As2Br9", "space_group": "P6_3/m", "share_of_atoms": 0.7, "formation_energy_eV_per_atom": -1.139, "structure_is_by_analogy": true}, {"formula": "KBr", "space_group": "Fm-3m", "share_of_atoms": 0.3, "formation_energy_eV_per_atom": -1.979, "structure_is_from": "the Materials Project"}], "energy_above_that_mixture_meV_per_atom": 23}, "notes_on_the_results": {"notes": ["Learned potentials relaxed some other structures of this formula and put them higher, and DFT didn't calculate them, so one may still be lower.", "No moments survive from a start with parallel spins.", "The band gap is indirect, from the zone-boundary point k = (0, 0.5, 0.5) to the zone-boundary point k = (0.5, 0, 0). The least direct gap lies at the zone-boundary point k = (0.5, 0, 0). Here k is in the reciprocal axes of the conventional cell."], "on_the_method": {"known_error": "On compounds with a large volume per atom in our tests, it missed measured formation enthalpies by 0.06 eV per atom and volumes by 1.7% on average. Its competing phases and elements may have used any of our builds. Put on one zero, their energies agreed within 0.13 meV per atom in nine of ten, but about one magnetic run in fifty ended in another state."}}, "run_times": {"relaxation_and_ground_state": ["The learned potential PET-MAD, first guess at the structure, which DFT may not use (20 atoms): 19 s on 4 vCPUs (AMD EPYC).", "r²SCAN+rVV10 single point, 2 runs (20 atoms): 8 s (18 k-points, spin-polarised) and 8 s (60 k-points) on 16 vCPUs (AMD EPYC).", "r²SCAN+rVV10 relaxation (20 atoms, 18 k-points, 6 steps): 9 s on 16 vCPUs (AMD EPYC).", "r²SCAN+rVV10 single point with band energies, 3 runs (20 atoms, 18 k-points): from 9 s (bands at 11 k-points) to 10 s (bands at 35 k-points) on 16 vCPUs, summing to 29 s.", "Together these used 16 vCPU-minutes."]}}